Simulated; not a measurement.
{"formula": "La2Zn2In3", "space_group": "Cmcm", "property": "electric field gradients and quadrupole couplings", "method": {"name": "r²SCAN", "program": "dft", "known_error": "In our tests on 74 crystals, 83 quadrupole couplings of various elements lay typically 10% from the measured ones, and within 25% four times in five, though small ones can be far off."}, "notes": ["The gradients are for atoms at rest. Vzz is the tensor's principal value of largest size. A coupling is the size of eQVzz/h, for the isotope's tabulated quadrupole moment Q (Stone, IAEA, INDC(NDS)-0833, 2021). A site's number counts its element's sites in the structure's order.", "Spin–orbit coupling is left out, which can move the gradients at and beside In. In our tests it moved some heavy elements' by next to nothing, and Bi's in Bi₂Se₃ by over half."], "caution": "Some of these results are doubtful; see the notes after them.", "structure": {"cell": {"a": 4.731, "b": 20.42, "c": 7.435}, "sites": [["La", "4c", 0, 0.048, 0.25], ["La", "4c", 0, 0.836, 0.25], ["Zn", "8f", 0, 0.3151, 0.5703], ["In", "4c", 0, 0.2218, 0.25], ["In", "8f", 0, 0.4356, 0.0641]], "relaxed_in": "r²SCAN", "starting_structure": "a calculated one from the Alexandria database"}, "values": {"sites": {"La1": {"Vzz_1e21_V_per_m2": -7.49, "asymmetry": 0.12, "isotope": "139La", "quadrupole_coupling_size_MHz": 37.3, "highest_NQR_line_MHz": 7.98}, "La2": {"Vzz_1e21_V_per_m2": 6.81, "asymmetry": 0.18, "isotope": "139La", "quadrupole_coupling_size_MHz": 33.9, "highest_NQR_line_MHz": 7.25}, "Zn": {"Vzz_1e21_V_per_m2": -2.8, "asymmetry": 0.51, "isotope": "67Zn", "quadrupole_coupling_size_MHz": 8.27, "highest_NQR_line_MHz": 2.37}, "In1": {"Vzz_1e21_V_per_m2": 7.1, "asymmetry": 0.0, "Vzz_axis": "along c", "isotope": "115In", "quadrupole_coupling_size_MHz": 133, "highest_NQR_line_MHz": 22.1}, "In2": {"Vzz_1e21_V_per_m2": -3.17, "asymmetry": 0.82, "Vzz_axis": "along a", "isotope": "115In", "quadrupole_coupling_size_MHz": 59.3, "highest_NQR_line_MHz": 9.32}}}, "ground_state": {"method": "r²SCAN", "program": "dft", "energy_above_hull_meV_per_atom": 44, "magnetic_order": "none"}, "notes_on_the_results": {"notes": ["By Löwdin's projections, In1's p orbital along the axis of Vzz holds 0.96 electrons, and the two across it 1.02 each on average; In2's p orbital along the axis of Vzz holds 0.90 electrons, and the two across it 0.82 each on average. These counts move charge from anions to cations, so they compare only between sites with like neighbours, and to about 0.03 electron. In our tests an imbalance of under 0.2 electron followed the gradient poorly.", "At La1, La2 and Zn, a coarser mesh of k-points may change the gradient by up to a quarter, or by 0.04 × 10²¹ V/m² where it is small.", "Where the asymmetry is near 1, Vzz's sign and axis say little."]}, "run_times": {"this_property": ["r²SCAN single point with electric field gradients, 2 runs (14 atoms): 16 s (288 k-points) and 22 s (560 k-points) on 16 vCPUs (AMD EPYC).", "r²SCAN single point (14 atoms, 288 k-points): 27 s on 16 vCPUs (Intel Xeon).", "Together these used 17 vCPU-minutes."]}}